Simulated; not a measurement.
{"formula": "MgGa2Se4", "space_group": "I-4", "property": "orbital make-up of the electronic states", "method": {"name": "r²SCAN+rVV10, with Löwdin's projections of the states", "program": "our DFT code", "known_error": "In our tests on 61 crystals, our DFT code and VASP agreed within 0.05 eV on a centre and 1 point on a share nine times in ten, but another choice of orbitals often changes a share by 10 to 60% of itself, and typically moves a centre by 0.1 eV, or by 0.3 for an early metal's d and 0.7 for a metal's p."}, "notes": ["Our DFT code projects the states on free atoms' orbitals, made orthogonal by Löwdin's method, and our own script averages over energy, so counts and shares are approximate.", "A shell's centre is the mean energy of the middle 80% of its filled states, over all its element's atoms, and its marks are the means around their 10% and 90% points. Its count includes its share of the bonds, so a formally empty shell has one too.", "Energies are from the valence-band top, and states are counted down to −17 eV. A shell may have gaps between its marks, so its centre is a mean and needn't be a level. Weight in a distant band can pull a mark far out, and the centre too.", "The shares of the highest filled and the lowest empty state are means over any states that are degenerate with them. Those within 0.3 eV can differ, since a flatter band nearby can outweigh that state.", "The rest of the states lies in shells that aren't named, such as most elements' outer s, or in no orbital, as between the atoms. At the lowest empty state it is so large that the named shells are a poor description. Most metals' empty p shells aren't projected on, so their neighbours' counts and shares take in part of that weight.", "These states are calculated without spin–orbit coupling, which would split Se 4p.", "The remaining notes are on the crystal's structure and ground state.", "The gap in r²SCAN+rVV10 is typically 20 to 30% too narrow, by our tests."], "caution": "The crystal's structure or ground state is in some doubt; see the notes after the results.", "structure": {"cell": {"a": 5.719, "c": 10.741}, "sites": [["Mg", "2a", 0, 0, 0], ["Ga", "2b", 0, 0, 0.5], ["Ga", "2c", 0, 0.5, 0.25], ["Se", "8g", 0.2308, 0.2445, 0.6357]], "relaxed_in": "r²SCAN+rVV10", "starting_structure": "a calculated one, made by putting other elements into a structure from the Materials Project or the Crystallography Open Database and relaxing it with the learned potential PET-OMat"}, "values": {"filled_shells": {"Ga 4s": {"electrons_per_atom": 1.0, "centre_eV": -6.83, "lower_mark_eV": -12.9, "upper_mark_eV": -4.3}, "Ga 4p": {"electrons_per_atom": 1.8, "centre_eV": null, "lower_mark_eV": null, "upper_mark_eV": -1.4}, "Se 4p": {"electrons_per_atom": 4.7, "centre_eV": -1.96, "lower_mark_eV": -4.8, "upper_mark_eV": -0.4}}, "shares_within_0.3_eV_of_the_valence_band_top_percent": {"Se 4p": 94, "Ga 4p": 2, "the rest": 3}, "shares_within_0.3_eV_of_the_conduction_band_bottom_percent": {"Ga 4s": 32, "Se 4p": 28, "Ga 4p": 2, "the rest": 38}, "shares_of_the_highest_filled_state_percent": {"Se 4p": 95, "Ga 4p": 2, "the rest": 3}, "shares_of_the_lowest_empty_state_percent": {"Ga 4s": 33, "Se 4p": 24, "the rest": 43}}, "ground_state": {"method": "r²SCAN+rVV10", "program": "our DFT code", "energy_above_hull_meV_per_atom": 0, "magnetic_order": "none"}, "notes_on_the_results": {"notes": ["Part of Ga 4p lies far down, among the s bands, which pull its lower mark down to −12.4 eV, and can pull its centre too, which comes out at −5.19 eV, so neither is given as a value.", "The remaining notes are on the crystal's structure and ground state.", "Learned potentials relaxed some other structures of this formula and put them higher, and DFT didn't calculate them, so one may still be lower."]}, "run_times": {"this_property": ["Our DFT code, r²SCAN+rVV10 single point with density of states (7 atoms, 5×5×5 k-mesh, 11×11×11 k-mesh for the density of states): 18 s on 16 vCPUs (AMD EPYC)."]}}